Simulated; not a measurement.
{"material": "amorphous SiO₂/largely crystalline HfO₂ with an oxide layer of 75% C and 25% Lu", "family": "dipole layers between amorphous silica and largely crystalline hafnia", "design": {"dopant": "Lu", "codopant": "C", "share": 75}, "added_cations_1e14_per_cm2": {"C": 5.44, "Lu": 1.81}, "method": "Learned potentials made this structure. NEP89 quenched the two films, and PET-MAD relaxed them, and then, with every mass set to 25 u, melted the middle of the stack at 5000 K, held it at 3200 K for 4.5 ps, cooled it to 1400 K in 9 ps and then to 100 K, and relaxed it. r²SCAN at 500 eV (PAW, Γ point, dipole correction) then relaxed it for up to 12 steps, towards 0.12 eV/Å. Atoms tagged 0 stayed where the potentials put them, and those tagged 2 moved as one body. The undoped stacks' and crystalline oxides' values were calculated beforehand in the DFT code, with the same PAW files. A threshold shift is the vacuum step of a blank, which is the same stack with a layer of HfO₂, less this stack's. In trials with C alone, no chain of bonds joined the silica to the hafnia in 12 of 16 cells. The shift of such a cell is that of two separate faces with the oxide between them, and not of a bonded gate stack. About half of the carbon was free CO₂.", "check_against_measurements": "This method missed its check: for six elements, differences between mean shifts were 0.32 V off, where 0.25 was allowed and predicting no change gives 0.44. That supports a large change's direction, and not its size. The other quantities are unchecked. No measured shift was compared for C. No measured shift was compared for Lu.", "limits": "There is no silicon channel, gate metal or fixed charge, and the layer was put at the interface by hand. The potentials have no explicit long-range electrostatics. PET-MAD's energies favour large dipoles more than r²SCAN's do, so it probably exaggerates differences between layers. The slab's free faces can set its gap. The melt's height is fixed by an assumed volume for each oxide, which the added thickness mostly repeats.", "note": "This is one small glass. Its step scatters from glass to glass by 0.6 to 1.2 V, depending on the layer, so only the mean of many is a prediction. A state's shares are as the DFT code divides it among the atoms, and another division would give other shares.", "zero_of_the_shifts": "The blank only adds HfO₂ to HfO₂, which should shift nothing, yet its vacuum step lies 0.26 ± 0.05 V from that of the stack with no layer, for an unknown cause. So the zero of these shifts is unsure by about that much, and those from the blank were mostly more negative than the measured ones.", "threshold_shift_of_all_cells_V": {"mean": -0.466, "standard_error": 0.112, "cells": 119, "mean_from_the_stack_with_no_layer": -0.196}, "r2SCAN": {"vacuum_step_hafnia_less_silica_eV": -2.461, "slab_gap_eV": 3.809, "highest_filled_state_shares": {"O": 0.9, "Si": 0.03, "Hf": 0.0, "C": 0.0, "Lu": 0.07}, "lowest_empty_state_shares": {"O": 0.41, "Si": 0.0, "Hf": 0.59, "C": 0.0, "Lu": 0.0}, "threshold_shift_V": 1.046, "largest_force_left_eV_per_angstrom": 1.518, "dopants": {"C": {"effective_coordination_number": 2.31, "oxygen_bond_angstrom": 1.204, "share_of_its_oxygens_on_Si": 0.07, "share_of_its_oxygens_on_Hf": 0.36}, "Lu": {"effective_coordination_number": 4.78, "oxygen_bond_angstrom": 2.174, "share_of_its_oxygens_on_Si": 0.33, "share_of_its_oxygens_on_Hf": 0.33}}, "Si_O_Si_bridges": 46, "oxygens_on_one_Si": 4, "O_O_bonds": 0}, "structure_from_the_learned_potentials": {"cell_angstrom": [10.5, 10.5, 30.0], "elements": "O O O O O Si Si O Si Si Si O Si Si O O O Si O Si Si O O Si Si Si O O O O O Si O O O O O O O O Si O O O Si O O O O O O O O Si O O O Si Si O Si Si Si O Si O Si O O O O O Hf O O O Hf O Hf O O O O O O O Hf O O O Hf Hf O O O O Hf O O O O O O Hf Hf O Hf O Hf O O Hf O O Hf Hf O O Hf O Hf O Hf O Hf O Hf O O Hf O Hf O O Hf O O O O O O O Hf Hf O O O O C C C O C O O O O Lu O O O C Lu O C O O", "tags": "10101100000011110010110100110001001100111010000101011100101101001011011021122222121211221221222121211111111222211122211221121112221212122121121111111111111111111111111", "positions_angstrom": [[10.274, 8.009, 11.211], [6.463, 9.793, 5.295], [7.706, 4.566, 14.665], [7.145, 3.904, 5.676], [4.28, 2.533, 11.375], [9.283, 0.802, 9.008], [5.062, 9.721, 6.133], [4.737, 3.018, 6.219], [2.286, 0.317, 6.212], [1.471, 7.931, 7.481], [6.609, 5.971, 8.568], [3.157, 4.156, 7.949], [2.373, 5.695, 12.016], [0.143, 7.839, 12.787], [1.21, 8.109, 9.049], [2.456, 4.104, 12.535], [5.326, 6.929, 8.193], [5.747, 4.28, 6.41], [3.601, 6.636, 12.513], [3.699, 2.698, 7.408], [0.507, 9.0, 10.184], [1.725, 9.861, 10.845], [3.79, 0.089, 5.576], [2.703, 2.677, 11.718], [8.681, 3.822, 6.243], [6.807, 9.943, 8.562], [9.831, 9.981, 9.708], [4.998, 8.494, 11.45], [4.597, 8.189, 6.023], [6.177, 4.528, 7.961], [0.676, 4.201, 8.587], [5.233, 2.023, 10.147], [8.748, 3.639, 7.863], [8.982, 10.395, 5.356], [1.111, 6.472, 12.71], [6.749, 5.677, 10.166], [1.889, 9.407, 6.924], [8.011, 6.479, 7.847], [9.822, 2.121, 9.756], [7.656, 0.811, 8.905], [2.137, 4.25, 9.287], [4.516, 2.015, 8.627], [0.804, 9.335, 13.196], [9.978, 0.842, 7.572], [9.97, 1.032, 5.956], [5.452, 10.163, 7.672], [8.366, 7.775, 5.533], [2.086, 2.903, 10.223], [2.732, 6.909, 7.229], [3.294, 9.425, 13.039], [0.962, 0.732, 5.348], [7.171, 9.625, 12.423], [5.584, 0.492, 10.567], [4.282, 8.111, 12.855], [9.45, 2.54, 5.596], [2.49, 1.681, 7.086], [6.543, 3.01, 10.302], [7.912, 9.303, 5.874], [6.175, 9.561, 11.182], [6.822, 8.954, 9.811], [9.066, 6.73, 6.587], [7.38, 4.309, 10.799], [4.341, 6.862, 6.884], [4.889, 5.607, 5.979], [1.998, 10.158, 12.419], [9.337, 5.275, 5.906], [9.736, 3.618, 9.141], [9.415, 7.613, 13.744], [0.046, 7.358, 6.918], [2.357, 5.491, 10.349], [8.945, 4.388, 10.34], [7.828, 9.237, 7.507], [9.573, 9.359, 23.165], [6.434, 7.723, 19.042], [1.545, 2.339, 20.789], [0.186, 0.609, 22.886], [6.904, 7.608, 24.256], [5.753, 2.359, 24.695], [4.313, 2.357, 23.176], [2.945, 9.35, 24.638], [9.253, 9.45, 20.999], [0.501, 5.859, 24.701], [9.32, 2.43, 20.943], [5.753, 5.862, 24.695], [4.012, 9.35, 21.015], [6.4, 0.558, 19.018], [6.905, 4.109, 24.261], [2.944, 5.853, 24.649], [3.949, 7.623, 19.021], [0.186, 4.107, 22.889], [9.57, 2.359, 23.168], [2.603, 7.581, 20.544], [2.908, 0.607, 22.69], [5.433, 4.107, 22.88], [2.944, 2.349, 24.654], [6.772, 2.59, 20.404], [9.572, 5.859, 23.164], [4.061, 2.278, 21.027], [0.501, 2.356, 24.705], [1.456, 9.323, 20.804], [6.752, 5.738, 20.572], [3.899, 0.566, 19.047], [0.463, 4.438, 15.46], [5.103, 2.199, 19.329], [0.032, 5.923, 19.296], [9.915, 6.473, 17.167], [10.468, 9.31, 19.309], [5.434, 7.605, 22.87], [4.316, 5.855, 23.175], [2.911, 7.595, 22.69], [8.192, 2.362, 24.633], [7.77, 7.644, 20.614], [6.263, 5.199, 17.695], [4.021, 5.846, 20.99], [1.653, 7.604, 24.275], [1.651, 4.104, 24.281], [8.161, 4.109, 22.676], [5.263, 8.069, 14.112], [5.247, 5.99, 19.186], [8.161, 0.613, 22.676], [6.902, 0.609, 24.259], [9.357, 5.751, 21.025], [2.567, 0.531, 20.585], [8.192, 9.359, 24.626], [2.651, 4.136, 20.542], [9.201, 0.638, 19.029], [7.87, 0.631, 20.501], [2.908, 4.096, 22.697], [0.502, 9.356, 24.703], [4.318, 9.355, 23.167], [2.919, 9.123, 16.018], [1.653, 0.605, 24.277], [4.151, 4.043, 19.094], [0.189, 7.609, 22.881], [8.039, 4.177, 20.556], [5.753, 9.359, 24.689], [8.193, 5.863, 24.628], [1.514, 5.83, 20.761], [8.163, 7.607, 22.674], [6.719, 9.412, 20.872], [1.099, 4.079, 18.996], [5.431, 0.609, 22.874], [0.118, 2.268, 19.346], [5.269, 9.362, 19.398], [4.312, 2.837, 14.95], [2.44, 5.486, 16.068], [7.414, 4.148, 12.479], [8.961, 4.341, 18.739], [4.813, 2.598, 15.95], [9.435, 1.711, 16.355], [7.407, 5.014, 13.497], [10.357, 2.11, 16.951], [9.358, 7.648, 16.843], [9.868, 8.754, 17.133], [1.174, 0.569, 19.01], [9.193, 7.592, 19.312], [1.184, 7.609, 19.016], [8.039, 5.294, 16.729], [5.016, 9.343, 16.98], [2.144, 1.328, 12.497], [8.496, 1.389, 15.782], [3.967, 9.21, 16.469], [7.399, 8.194, 13.924], [5.332, 2.334, 16.963], [1.451, 4.974, 15.749], [7.07, 6.184, 13.261], [8.209, 7.498, 16.244]]}, "structure_after_r2SCAN": {"cell_angstrom": [10.5, 10.5, 30.0], "elements": "O O O O O Si Si O Si Si Si O Si Si O O O Si O Si Si O O Si Si Si O O O O O Si O O O O O O O O Si O O O Si O O O O O O O O Si O O O Si Si O Si Si Si O Si O Si O O O O O Hf O O O Hf O Hf O O O O O O O Hf O O O Hf Hf O O O O Hf O O O O O O Hf Hf O Hf O Hf O O Hf O O Hf Hf O O Hf O Hf O Hf O Hf O Hf O O Hf O Hf O O Hf O O O O O O O Hf Hf O O O O C C C O C O O O O Lu O O O C Lu O C O O", "tags": "10101100000011110010110100110001001100111010000101011100101101001011011021122222121211221221222121211111111222211122211221121112221212122121121111111111111111111111111", "positions_angstrom": [[10.293, 8.026, 11.216], [6.463, 9.793, 5.295], [7.256, 4.26, 14.58], [7.145, 3.904, 5.676], [4.298, 2.572, 11.352], [9.287, 0.802, 9.007], [5.062, 9.721, 6.133], [4.737, 3.018, 6.219], [2.286, 0.317, 6.212], [1.471, 7.931, 7.481], [6.609, 5.971, 8.568], [3.157, 4.156, 7.949], [2.352, 5.662, 11.976], [0.187, 7.848, 12.779], [1.216, 8.098, 9.052], [2.398, 4.076, 12.497], [5.326, 6.929, 8.193], [5.747, 4.28, 6.41], [3.592, 6.588, 12.454], [3.699, 2.698, 7.408], [0.523, 9.005, 10.172], [1.762, 9.847, 10.821], [3.79, 0.089, 5.576], [2.715, 2.666, 11.681], [8.681, 3.822, 6.243], [6.807, 9.943, 8.562], [9.848, 9.992, 9.72], [5.046, 8.407, 11.4], [4.597, 8.189, 6.023], [6.177, 4.528, 7.961], [0.676, 4.201, 8.587], [5.224, 2.019, 10.118], [8.748, 3.639, 7.863], [8.982, 10.395, 5.356], [1.107, 6.454, 12.684], [6.73, 5.656, 10.162], [1.889, 9.407, 6.924], [8.011, 6.479, 7.847], [9.827, 2.123, 9.756], [7.66, 0.804, 8.917], [2.137, 4.231, 9.267], [4.516, 2.015, 8.627], [0.9, 9.311, 13.182], [9.978, 0.842, 7.572], [9.97, 1.032, 5.956], [5.452, 10.163, 7.672], [8.366, 7.775, 5.533], [2.094, 2.875, 10.192], [2.732, 6.909, 7.229], [3.383, 9.397, 12.983], [0.962, 0.732, 5.348], [7.101, 9.733, 12.397], [5.498, 0.47, 10.534], [4.304, 8.032, 12.786], [9.45, 2.54, 5.596], [2.49, 1.681, 7.086], [6.556, 2.962, 10.207], [7.912, 9.303, 5.874], [6.137, 9.573, 11.143], [6.846, 8.961, 9.813], [9.066, 6.73, 6.587], [7.358, 4.262, 10.723], [4.341, 6.862, 6.884], [4.889, 5.607, 5.979], [2.072, 10.134, 12.383], [9.337, 5.275, 5.906], [9.738, 3.615, 9.132], [9.469, 7.663, 13.756], [0.046, 7.358, 6.918], [2.352, 5.47, 10.324], [8.936, 4.379, 10.334], [7.828, 9.237, 7.507], [9.014, 9.616, 22.574], [5.92, 7.943, 18.468], [0.973, 2.603, 20.21], [-0.373, 0.866, 22.294], [6.346, 7.865, 23.665], [5.194, 2.616, 24.104], [3.755, 2.614, 22.584], [2.386, 9.607, 24.046], [8.71, 9.696, 20.41], [-0.058, 6.116, 24.11], [8.751, 2.684, 20.369], [5.195, 6.119, 24.104], [3.482, 9.61, 20.415], [5.875, 0.82, 18.415], [6.347, 4.366, 23.67], [2.385, 6.11, 24.058], [3.452, 7.848, 18.453], [-0.372, 4.364, 22.297], [9.012, 2.616, 22.576], [2.105, 7.858, 19.968], [2.349, 0.864, 22.099], [4.875, 4.364, 22.288], [2.386, 2.606, 24.063], [6.214, 2.832, 19.85], [9.013, 6.116, 22.573], [3.504, 2.551, 20.414], [-0.057, 2.613, 24.114], [0.93, 9.605, 20.225], [6.218, 6.046, 20.153], [3.381, 0.842, 18.458], [-0.27, 4.614, 14.833], [4.586, 2.474, 18.704], [-0.41, 6.16, 18.798], [9.578, 6.642, 16.687], [9.966, 9.573, 18.744], [4.876, 7.862, 22.278], [3.758, 6.112, 22.583], [2.352, 7.852, 22.098], [7.634, 2.619, 24.042], [7.26, 7.921, 20.028], [6.029, 5.128, 17.58], [3.517, 6.1, 20.423], [1.095, 7.861, 23.683], [1.093, 4.361, 23.69], [7.602, 4.366, 22.085], [5.284, 7.909, 14.039], [4.76, 6.209, 18.722], [7.602, 0.87, 22.085], [6.343, 0.866, 23.667], [8.824, 5.972, 20.443], [2.028, 0.82, 19.974], [7.634, 9.616, 24.034], [2.135, 4.363, 19.95], [8.665, 0.882, 18.453], [7.326, 0.903, 19.905], [2.35, 4.353, 22.106], [-0.056, 9.613, 24.111], [3.759, 9.612, 22.576], [2.583, 8.376, 15.559], [1.095, 0.862, 23.685], [3.624, 4.324, 18.514], [-0.37, 7.866, 22.289], [7.449, 4.444, 19.956], [5.195, 9.616, 24.097], [7.634, 6.12, 24.037], [1.026, 6.084, 20.24], [7.605, 7.864, 22.082], [6.184, 9.676, 20.266], [0.662, 4.341, 18.423], [4.873, 0.866, 22.282], [-0.45, 2.574, 18.76], [4.75, 9.619, 18.802], [4.405, 3.61, 14.342], [1.846, 5.308, 15.473], [7.25, 4.041, 12.369], [8.608, 4.433, 18.24], [4.619, 3.119, 15.36], [8.887, 1.598, 15.813], [7.275, 4.828, 13.416], [9.635, 2.329, 16.351], [8.993, 7.803, 16.401], [9.502, 8.924, 16.611], [0.633, 0.849, 18.411], [8.705, 7.813, 18.747], [0.694, 7.861, 18.494], [7.68, 5.389, 16.372], [4.47, 9.49, 16.42], [2.213, 1.3, 12.474], [8.14, 0.933, 15.262], [3.532, 8.897, 15.975], [7.408, 8.178, 13.758], [4.828, 2.588, 16.395], [0.79, 4.98, 15.137], [7.314, 6.066, 13.264], [7.788, 7.636, 15.93]]}, "run_times": ["melt and quench of 2 cells with the learned potential PET-MAD, 64 runs (167 atoms): 2,391 to 5,762 s each on 4 vCPUs (AMD EPYC, Intel Xeon).", "r²SCAN relaxation, 122 runs (167 atoms): 195 to 1,183 s each on 16 vCPUs (AMD EPYC, Intel Xeon).", "HSE06 single point, 4 runs (167 atoms): 502 to 599 s each on 16 vCPUs (AMD EPYC).", "r²SCAN relaxation (167 atoms): 534 s on 16 vCPUs (AMD EPYC)."]}